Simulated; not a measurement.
{"series": "Substitutes for P, and its vacancy, at the 90° Shockley partial (In core; double period) in InP", "what_changes": "the defect", "about": "These values are gathered from the members' own records, and the series may have further members that aren't given here. A pair of members is compared in the methods that have both. The methods disagree on it if two put it in opposite orders, each by more than any stated margin, and it's otherwise too close to tell if one is within that margin. Signs are counted likewise. A percentage is null where the mean size is within the margin. Agreement between methods doesn't show that they're right.", "quantities": [{"quantity": "the binding energy at the best place found, with the Fermi level at mid-gap unless a note says otherwise, in eV (positive for attraction)", "methods_and_checks": ["Plane-wave PAW DFT, on periodic arrays of dislocations 1 to 4 nm apart. r²SCAN relaxed the structures, and the other methods are single points. This kind of calculation missed its small check against measurements. In Si, r²SCAN binds neutral O 44% and neutral B 90% more strongly than measured, and neutral Au 53% more weakly, though measurements average over sites. A weaker check of sites, mostly against images of nitride alloys, passed with 9 of 10: in eight cases in GaN, AlN and diamond (four from one experiment) r²SCAN puts the solute on the observed side of the core, as its size alone would, and in GaN it picks the dislocation that gathers more Al, but not the one that gathers more Mg. Binding energies in other hosts, and the charge levels, are unchecked."], "members": [{"member": "vacancy", "note": "Its charge is +1 at the core and +1 in the perfect crystal. Its Fermi level is 64% of the way up the gap. Its record lists doubts.", "r²SCAN": 1.49, "HSE06": 1.54, "dielectric-dependent r²SCAN hybrid": 1.55}, {"member": "C", "note": "Its charge is +1 at the core and −1 in the perfect crystal. Its Fermi level is 64% of the way up the gap. Its record lists doubts."}, {"member": "N", "note": "Its Fermi level is 64% of the way up the gap.", "r²SCAN": 0.43, "HSE06": 0.47, "dielectric-dependent r²SCAN hybrid": 0.46}, {"member": "O", "note": "Its charge is +1 at the core and +1 in the perfect crystal. Its Fermi level is 64% of the way up the gap. Its record lists doubts.", "HSE06": 1.02, "dielectric-dependent r²SCAN hybrid": 1.01}, {"member": "Si", "note": "Its charge is +1 at the core and −1 in the perfect crystal. Its Fermi level is 64% of the way up the gap. Its record lists doubts.", "HSE06": 0.7}, {"member": "S", "note": "Its charge is +1 at the core and +1 in the perfect crystal. Its Fermi level is 64% of the way up the gap. Its record lists doubts."}, {"member": "Ga", "note": "Its charge is +2 at the core and −1 in the perfect crystal. Its Fermi level is 64% of the way up the gap. Its record lists doubts.", "r²SCAN": 1.52, "HSE06": 1.8, "dielectric-dependent r²SCAN hybrid": 1.44}, {"member": "Ge", "note": "Its charge is +1 at the core and −1 in the perfect crystal. Its Fermi level is 64% of the way up the gap. Its record lists doubts."}, {"member": "As", "note": "Its Fermi level is 64% of the way up the gap.", "r²SCAN": 0.17, "HSE06": 0.18, "dielectric-dependent r²SCAN hybrid": 0.17}, {"member": "Se", "note": "Its charge is +1 at the core and +1 in the perfect crystal. Its Fermi level is 64% of the way up the gap. Its record lists doubts."}, {"member": "In", "note": "Its Fermi level is 64% of the way up the gap.", "r²SCAN": 1.87, "HSE06": 1.98, "dielectric-dependent r²SCAN hybrid": 1.9}, {"member": "Sb", "note": "Its charge is +2 at the core and 0 in the perfect crystal. Its Fermi level is 64% of the way up the gap. Its record lists other doubts."}, {"member": "Te", "note": "Its charge is +1 at the core and +1 in the perfect crystal. Its Fermi level is 64% of the way up the gap. Its record lists doubts."}, {"member": "Bi", "note": "Its charge is +2 at the core and 0 in the perfect crystal. Its Fermi level is 64% of the way up the gap. Its record lists other doubts."}]}]}